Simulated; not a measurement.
{"formula": "ZnSO4", "space_group": "Pmn2_1", "property": "effective masses", "method": {"name": "r²SCAN without spin–orbit coupling or phonons, as the bare bands' conductivity masses, averaged over each edge's carriers at 300 K", "program": "The DFT code and BoltzTraP2 26.3.1", "known_error": "We have no test on bands as narrow as its holes', whose masses depend strongly on the functional, and whose real carriers often hop as small polarons, while in our tests the electrons' masses of 12 semiconductors were 8% off HSE06's."}, "notes": ["A carrier's mass is the harmonic mean over directions.", "The distance to the next band is the least at one k-point, among the states within 0.1 eV of the edge.", "Coordinates of k are in the reciprocal axes of the conventional cell.", "The remaining notes are on the crystal's structure and ground state.", "The gap in r²SCAN is typically 20 to 30% too narrow, by our tests."], "structure": {"cell": {"a": 5.879, "b": 4.7, "c": 4.638}, "sites": [["Zn", "2a", 0, 0.0885, 0], ["S", "2a", 0, 0.6669, 0.4381], ["O", "2a", 0, 0.3704, 0.3468], ["O", "2a", 0, 0.6953, 0.7517], ["O", "4b", 0.2001, 0.8216, 0.3093]], "relaxed_in": "r²SCAN", "starting_structure": "a calculated one from the Open Quantum Materials Database"}, "values": {"electron_mass_mₑ": 0.46, "electron_masses_by_direction_mₑ": {"along a": 0.44, "along c": 0.47, "along b": 0.47}, "electron_density_of_states_mass_mₑ": 0.45, "effective_density_of_conduction_states_at_300_K_per_cm3": 7.6e+18, "conduction_bottom_at": "Γ", "distance_to_the_next_conduction_band_eV": 1.41, "hole_mass_mₑ": 5.2, "hole_masses_by_direction_mₑ": {"along b": 4.4, "along c": 4.6, "along a": 7.7}, "hole_density_of_states_mass_mₑ": 9.6, "effective_density_of_valence_states_at_300_K_per_cm3": 7.5e+20, "valence_top_at": "zone-boundary point k = (0, 0.5, 0)", "distance_to_the_next_valence_band_eV": 0.0}, "ground_state": {"method": "r²SCAN", "program": "dft", "energy_above_hull_meV_per_atom": 29, "magnetic_order": "none"}, "notes_on_the_results": {"notes": ["The remaining notes are on the crystal's structure and ground state.", "The crystal lies 29 meV per atom above another structure of this formula, one built by analogy with a form of MgSO₄, in space group Cmcm.", "Another structure of this formula, a measured one (COD 9009831) in space group Pnma, lies 27 meV per atom below the crystal."]}, "run_times": {"this_property": ["r²SCAN single point with band energies (12 atoms, 72 k-points, bands at 80 k-points): 15 s on 4 vCPUs (Intel Xeon).", "r²SCAN single point with band energies, 5 runs (12 atoms, 72 k-points): from 8 s (bands at 251 k-points) to 10 s (bands at 320 k-points) on 16 vCPUs (Intel Xeon), summing to 43 s.", "BoltzTraP2, band interpolation and Boltzmann transport (12 atoms, 7 bands, 753 irreducible k-points): 31 s on 4 vCPUs (AMD EPYC).", "Together these used 15 vCPU-minutes."]}}